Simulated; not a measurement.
{"formula": "TlCdO(PO4)", "space_group": "C2/c", "property": "relaxed structure and formation energy", "method": {"name": "r²SCAN", "program": "our DFT code", "known_error": "On oxides and halides in our tests, it missed measured formation enthalpies by 0.07 eV per atom and volumes by 1% on average. Its competing phases and elements may have used any of our builds. Put on one zero, their energies agreed within 0.13 meV per atom in nine of ten, but about one magnetic run in fifty ended in another state."}, "notes": ["The values with spin–orbit coupling rest on a further run, with no atom moved. All the others leave it out. In our tests on six compounds, our DFT code and VASP differed by 0.01 eV per atom on average in the coupling's effect on the formation energy.", "The hull is built from a list of measured and predicted phases of these elements, in the same method. Most of those were relaxed by a learned potential and then loosely by DFT, which in a few left the potential's cell as it was.", "Without spin–orbit coupling, which lowers free atoms of Tl, Pb, Bi and Po, the cohesive energy is too high.", "A label such as O1 counts that element's sites, in the structure's order.", "The formation energy is relative to hcp Tl, hcp Cd, black P (measured enthalpies usually start from red P or else from white P, which lies higher) and O₂ molecules.", "Our list of phases has no other structure of this formula, so none was compared.", "The gap of an oxide of Zn, Cd, In or tetravalent Sn in r²SCAN is often half the real one."], "structure": {"cell": {"a": 7.022, "b": 8.961, "c": 7.18, "beta": 111.07}, "sites": [["Tl", "4a", 0, 0, 0], ["Cd", "4e", 0, 0.343, 0.25], ["P", "4e", 0, 0.6689, 0.25], ["O", "4e", 0, 0.108, 0.25], ["O", "8f", 0.1171, 0.233, 0.6501], ["O", "8f", 0.1461, 0.4381, 0.9086]], "relaxed_in": "r²SCAN", "before_relaxation": {"source": "a calculated one from the Alexandria database", "space_group": "C2/c", "cell": {"a": 7.39, "b": 9.067, "c": 7.322, "beta": 112.92}, "sites": [["Tl", "4a", 0, 0, 0], ["Cd", "4e", 0, 0.3393, 0.25], ["P", "4e", 0, 0.662, 0.25], ["O", "4e", 0, 0.1061, 0.25], ["O", "8f", 0.096, 0.2415, 0.6361], ["O", "8f", 0.1542, 0.4463, 0.8993]]}}, "values": {"formation_energy_eV_per_atom": -1.668, "energy_above_hull_meV_per_atom": 43, "cohesive_energy_eV_per_atom": 4.26, "band_gap_eV": 1.7, "gap_is_direct": false, "least_direct_gap_eV": 1.89, "density_g_per_cm3": 6.74, "volume_Å3_per_atom": 13.18, "magnetic_order": "none", "formation_energy_with_spin_orbit_eV_per_atom": -1.655, "band_gap_with_spin_orbit_eV": 1.69, "least_direct_gap_with_spin_orbit_eV": 1.89, "dimensions_of_bonding": 3, "is_polar": false, "nearest_neighbours_Å": {"P–O": 1.54, "Tl–O": 2.04, "Cd–O": 2.11}, "neighbours": {"Tl": "6 O (2 at 2.04, 2 at 2.36 and 2 at 2.40 Å, the nearest two 180° apart)", "Cd": "7 O (3 at 2.11 to 2.31 and 4 at 2.61 to 2.86 Å) [2 more O at 3.10 Å]", "P": "4 O (2 at 1.54 and 2 at 1.56 Å)", "O1": "2 Tl at 2.04 Å and 1 Cd at 2.11 Å", "O2": "1 P at 1.54 Å, 1 Tl at 2.36 Å and 2 Cd at 2.61 and 2.86 Å", "O3": "1 P at 1.56 Å, 1 Cd at 2.31 Å and 1 Tl at 2.40 Å"}, "shortest_distances_of_other_pairs_Å": {"Cd–P": 2.92, "Tl–Cd": 3.56, "Tl–Tl": 3.59}, "lowest_mixture_of_other_formulas": [{"formula": "Cd3(PO4)2", "space_group": "P2_1/c", "share_of_atoms": 0.542, "formation_energy_eV_per_atom": -2.043, "structure_is_by_analogy": true}, {"formula": "TlPO4", "space_group": "Cmcm", "share_of_atoms": 0.25, "formation_energy_eV_per_atom": -1.764, "structure_is_from": "the Materials Project"}, {"formula": "Tl2O3", "space_group": "Ia-3", "share_of_atoms": 0.208, "formation_energy_eV_per_atom": -0.783, "structure_is_from": "the Materials Project"}], "energy_above_that_mixture_meV_per_atom": 43}, "notes_on_the_results": {"notes": ["DFT reaches this structure both by itself and after a learned potential has taken the relaxation's first steps. No distortion of lower symmetry was looked for, except any that an order of spins or orbitals brings, so the crystal may be unstable against one.", "Through its 6 O, Tl shares edges with 4 Cd, and corners with 2 Tl (Tl–O–Tl 123°) and 4 P. Through its 7 O, Cd shares edges with 4 Tl, 2 Cd and 1 P, and corners with 4 P. Through its 4 O, P shares an edge with 1 Cd, and corners with 4 Tl and 4 Cd.", "No moments survive from a start with parallel spins.", "The band gap is indirect, from the zone-boundary point k = (0, 1, 0) to Γ. The least direct gap lies at Γ. Here k is in the reciprocal axes of the conventional cell."]}, "run_times": {"relaxation_and_ground_state": ["The learned potential PET-MAD, first guess at the structure, which DFT may not use (16 atoms): 15 s on 4 vCPUs (AMD EPYC).", "Our DFT code, r²SCAN single point, 3 runs (16 atoms): from 12 s (30 k-points) to 26 s (45 k-points, spin-polarised) on 4 vCPUs (Intel Xeon), summing to 62 s.", "Our DFT code, r²SCAN single point (16 atoms, 216 k-points): 13 s on 16 vCPUs (Intel Xeon).", "Our DFT code, r²SCAN relaxation (16 atoms, 45 k-points, 5 steps): 9 s on 16 vCPUs (Intel Xeon).", "Our DFT code, r²SCAN relaxation (16 atoms, 30 k-points, 7 steps): 28 s on 4 vCPUs (Intel Xeon).", "Our DFT code, r²SCAN single point with band energies (16 atoms, 45 k-points, bands at 116 k-points): 11 s on 16 vCPUs (Intel Xeon).", "Our DFT code, r²SCAN single point with band energies, 2 runs (16 atoms, 45 k-points): 14 s (bands at 19 k-points) and 18 s (bands at 15 k-points) on 4 vCPUs (Intel Xeon).", "Our DFT code, r²SCAN+SOC single point with band energies (16 atoms, 30 k-points, bands at 12 k-points): 15 s on 16 vCPUs (Intel Xeon).", "Together these used 22 vCPU-minutes."]}}